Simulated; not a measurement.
{"formula": "CeHf7O16", "space_group": "P1", "property": "Raman spectrum", "method": {"name": "harmonic modes at Γ, from force constants, Born charges and Raman tensors by perturbation theory in r²SCAN, with Placzek's formula for a powder's areas at 532 nm and 300 K, off resonance", "program": "The DFT code, with our own scripts for the modes, their symmetries and their areas", "known_error": "In our tests on 40 insulators, half of 110 measured Raman lines were met within 1.4%, and nine in ten within 7%; the line of largest area was the one that is measured strongest in 8 of 10 crystals (whose spectra we took from memory), and no efficiency was set against a measured one."}, "notes": ["Strongest means of largest area. Widths aren't calculated, and a narrow line may stand taller.", "Only a few kinds of bond are examined in naming a mode's motion, so it may also stretch others.", "The values leave out spin–orbit coupling.", "The remaining notes are on the crystal's structure and ground state.", "The gap in r²SCAN is typically 20 to 30% too narrow, by our tests.", "With spin–orbit coupling a gap in r²SCAN is usually too narrow, so it needn't be nearer the real one than the gap without."], "caution": "Some of these results are doubtful; see the notes after them.", "structure": {"cell": {"a": 7.175, "b": 7.263, "c": 7.323, "alpha": 60.39, "beta": 60.82, "gamma": 89.68}, "sites": [["Ce", "1a", 0.0023, 0.0022, -0.0019], ["Hf", "1a", 0.0262, 0.5426, 0.9484], ["Hf", "1a", 0.0468, 0.026, 0.4463], ["Hf", "1a", 0.4942, 0.0048, 0.5104], ["Hf", "1a", 0.5095, 0.4938, 0.0093], ["Hf", "1a", 0.522, 0.0413, 0.9453], ["Hf", "1a", 0.5367, 0.5188, 0.4494], ["Hf", "1a", 0.9918, 0.5157, 0.5098], ["O", "1a", 0.0025, 0.3403, 0.8346], ["O", "1a", 0.1247, 0.8931, 0.7357], ["O", "1a", 0.1734, 0.8742, 0.2228], ["O", "1a", 0.1776, 0.3576, 0.1166], ["O", "1a", 0.3072, 0.4824, 0.3537], ["O", "1a", 0.3712, 0.6757, 0.6178], ["O", "1a", 0.4018, 0.1703, 0.697], ["O", "1a", 0.4065, 0.116, 0.2439], ["O", "1a", 0.4896, 0.8112, 0.8515], ["O", "1a", 0.6162, 0.3974, 0.7494], ["O", "1a", 0.6561, 0.8439, 0.1289], ["O", "1a", 0.6726, 0.3887, 0.2016], ["O", "1a", 0.8153, 0.0088, 0.3499], ["O", "1a", 0.8731, 0.1701, 0.6353], ["O", "1a", 0.8761, 0.6771, 0.7083], ["O", "1a", 0.8963, 0.6036, 0.2544]], "relaxed_in": "r²SCAN", "starting_structure": "an ordered model of a disordered alloy, made by putting other elements into a structure from the Materials Project or the Crystallography Open Database and relaxing it with the learned potential PET-OMat"}, "values": {"lines_allowed_by_symmetry": 69, "strongest_line_cm-1": 657, "strongest_line_percent_of_area": 10, "strongest_line_efficiency_1e-9_per_cm_per_sr": 110, "total_efficiency_1e-9_per_cm_per_sr": 1100, "lines": [{"frequency_cm-1": 93, "symmetry": "A", "area_percent_of_strongest": 3, "kinetic_energy_and_motion": "Hf 87%"}, {"frequency_cm-1": 95, "symmetry": "A", "area_percent_of_strongest": 5, "kinetic_energy_and_motion": "Hf 55%, Ce 37%"}, {"frequency_cm-1": 100, "symmetry": "A", "area_percent_of_strongest": 14, "kinetic_energy_and_motion": "Hf 89%"}, {"frequency_cm-1": 104, "symmetry": "A", "area_percent_of_strongest": "<1", "kinetic_energy_and_motion": "Hf 91%"}, {"frequency_cm-1": 106, "symmetry": "A", "area_percent_of_strongest": 4, "kinetic_energy_and_motion": "Hf 74%, Ce 20%"}, {"frequency_cm-1": 108, "symmetry": "A", "area_percent_of_strongest": 30, "kinetic_energy_and_motion": "Hf 80%, O 19%"}, {"frequency_cm-1": 112, "symmetry": "A", "area_percent_of_strongest": 2, "kinetic_energy_and_motion": "Hf 96%"}, {"frequency_cm-1": 115, "symmetry": "A", "area_percent_of_strongest": 4, "kinetic_energy_and_motion": "Hf 86%"}, {"frequency_cm-1": 115, "symmetry": "A", "area_percent_of_strongest": 6, "kinetic_energy_and_motion": "Hf 74%, Ce 19%"}, {"frequency_cm-1": 124, "symmetry": "A", "area_percent_of_strongest": 4, "kinetic_energy_and_motion": "Hf 93%"}, {"frequency_cm-1": 128, "symmetry": "A", "area_percent_of_strongest": 3, "kinetic_energy_and_motion": "Hf 73%, Ce 25%"}, {"frequency_cm-1": 136, "symmetry": "A", "area_percent_of_strongest": 2, "kinetic_energy_and_motion": "Hf 89%"}, {"frequency_cm-1": 139, "symmetry": "A", "area_percent_of_strongest": 22, "kinetic_energy_and_motion": "Hf 80%"}, {"frequency_cm-1": 148, "symmetry": "A", "area_percent_of_strongest": 36, "kinetic_energy_and_motion": "Hf 65%, O 30%"}, {"frequency_cm-1": 152, "symmetry": "A", "area_percent_of_strongest": 32, "kinetic_energy_and_motion": "Hf 79%, O 20%"}, {"frequency_cm-1": 197, "symmetry": "A", "area_percent_of_strongest": 7, "kinetic_energy_and_motion": "O 61%, Hf 38%"}, {"frequency_cm-1": 206, "symmetry": "A", "area_percent_of_strongest": 6, "kinetic_energy_and_motion": "Hf 74%, O 25%"}, {"frequency_cm-1": 212, "symmetry": "A", "area_percent_of_strongest": 3, "kinetic_energy_and_motion": "Hf 61%, O 31%"}, {"frequency_cm-1": 219, "symmetry": "A", "area_percent_of_strongest": 3, "kinetic_energy_and_motion": "Hf 74%, O 21%"}, {"frequency_cm-1": 222, "symmetry": "A", "area_percent_of_strongest": 8, "kinetic_energy_and_motion": "Hf 53%, O 40%"}, {"frequency_cm-1": 232, "symmetry": "A", "area_percent_of_strongest": 10, "kinetic_energy_and_motion": "Hf 57%, O 31%"}, {"frequency_cm-1": 246, "symmetry": "A", "area_percent_of_strongest": 17, "kinetic_energy_and_motion": "Hf 45%, O 45%"}, {"frequency_cm-1": 249, "symmetry": "A", "area_percent_of_strongest": 28, "kinetic_energy_and_motion": "O 50%, Hf 34%, Ce 16%"}, {"frequency_cm-1": 255, "symmetry": "A", "area_percent_of_strongest": 8, "kinetic_energy_and_motion": "Hf 43%, O 40%, Ce 17%"}, {"frequency_cm-1": 273, "symmetry": "A", "area_percent_of_strongest": 12, "kinetic_energy_and_motion": "O 50%, Hf 35%"}, {"frequency_cm-1": 278, "symmetry": "A", "area_percent_of_strongest": 14, "kinetic_energy_and_motion": "O 88%"}, {"frequency_cm-1": 281, "symmetry": "A", "area_percent_of_strongest": 9, "kinetic_energy_and_motion": "O 79%"}, {"frequency_cm-1": 293, "symmetry": "A", "area_percent_of_strongest": 14, "kinetic_energy_and_motion": "O 92%"}, {"frequency_cm-1": 297, "symmetry": "A", "area_percent_of_strongest": 11, "kinetic_energy_and_motion": "O 91%"}, {"frequency_cm-1": 301, "symmetry": "A", "area_percent_of_strongest": 42, "kinetic_energy_and_motion": "O 89%"}, {"frequency_cm-1": 306, "symmetry": "A", "area_percent_of_strongest": 17, "kinetic_energy_and_motion": "O 86%"}, {"frequency_cm-1": 313, "symmetry": "A", "area_percent_of_strongest": 8, "kinetic_energy_and_motion": "O 87%"}, {"frequency_cm-1": 322, "symmetry": "A", "area_percent_of_strongest": 26, "kinetic_energy_and_motion": "O 88%; stretches Hf–O"}, {"frequency_cm-1": 354, "symmetry": "A", "area_percent_of_strongest": 36, "kinetic_energy_and_motion": "O 98%; stretches Hf–O"}, {"frequency_cm-1": 357, "symmetry": "A", "area_percent_of_strongest": 16, "kinetic_energy_and_motion": "O 90%; stretches Hf–O"}, {"frequency_cm-1": 366, "symmetry": "A", "area_percent_of_strongest": 19, "kinetic_energy_and_motion": "O 97%"}, {"frequency_cm-1": 370, "symmetry": "A", "area_percent_of_strongest": 11, "kinetic_energy_and_motion": "O 95%; stretches Hf–O"}, {"frequency_cm-1": 376, "symmetry": "A", "area_percent_of_strongest": 4, "kinetic_energy_and_motion": "O 95%; stretches Hf–O"}, {"frequency_cm-1": 385, "symmetry": "A", "area_percent_of_strongest": 4, "kinetic_energy_and_motion": "O 97%; stretches Hf–O"}, {"frequency_cm-1": 396, "symmetry": "A", "area_percent_of_strongest": 11, "kinetic_energy_and_motion": "O 97%; stretches Hf–O"}, {"frequency_cm-1": 403, "symmetry": "A", "area_percent_of_strongest": 12, "kinetic_energy_and_motion": "O 98%; stretches Hf–O"}, {"frequency_cm-1": 434, "symmetry": "A", "area_percent_of_strongest": 19, "kinetic_energy_and_motion": "O 97%; stretches Hf–O"}, {"frequency_cm-1": 443, "symmetry": "A", "area_percent_of_strongest": 6, "kinetic_energy_and_motion": "O 98%; stretches Hf–O"}, {"frequency_cm-1": 453, "symmetry": "A", "area_percent_of_strongest": 3, "kinetic_energy_and_motion": "O 97%; stretches Hf–O"}, {"frequency_cm-1": 457, "symmetry": "A", "area_percent_of_strongest": 9, "kinetic_energy_and_motion": "O 98%; stretches Hf–O"}, {"frequency_cm-1": 458, "symmetry": "A", "area_percent_of_strongest": 5, "kinetic_energy_and_motion": "O 97%; stretches Hf–O"}, {"frequency_cm-1": 474, "symmetry": "A", "area_percent_of_strongest": 6, "kinetic_energy_and_motion": "O 97%; stretches Hf–O"}, {"frequency_cm-1": 477, "symmetry": "A", "area_percent_of_strongest": 12, "kinetic_energy_and_motion": "O 98%; stretches Hf–O"}, {"frequency_cm-1": 477, "symmetry": "A", "area_percent_of_strongest": 17, "kinetic_energy_and_motion": "O 98%; stretches Hf–O"}, {"frequency_cm-1": 484, "symmetry": "A", "area_percent_of_strongest": 14, "kinetic_energy_and_motion": "O 99%; stretches Hf–O"}, {"frequency_cm-1": 497, "symmetry": "A", "area_percent_of_strongest": 11, "kinetic_energy_and_motion": "O 98%; stretches Hf–O"}, {"frequency_cm-1": 506, "symmetry": "A", "area_percent_of_strongest": 2, "kinetic_energy_and_motion": "O 98%; stretches Hf–O"}, {"frequency_cm-1": 516, "symmetry": "A", "area_percent_of_strongest": 10, "kinetic_energy_and_motion": "O 99%; stretches Hf–O"}, {"frequency_cm-1": 517, "symmetry": "A", "area_percent_of_strongest": 9, "kinetic_energy_and_motion": "O 98%; stretches Hf–O"}, {"frequency_cm-1": 525, "symmetry": "A", "area_percent_of_strongest": 13, "kinetic_energy_and_motion": "O 98%; stretches Hf–O"}, {"frequency_cm-1": 530, "symmetry": "A", "area_percent_of_strongest": 19, "kinetic_energy_and_motion": "O 98%; stretches Hf–O"}, {"frequency_cm-1": 541, "symmetry": "A", "area_percent_of_strongest": 5, "kinetic_energy_and_motion": "O 98%; stretches Hf–O"}, {"frequency_cm-1": 551, "symmetry": "A", "area_percent_of_strongest": 39, "kinetic_energy_and_motion": "O 99%; stretches Hf–O"}, {"frequency_cm-1": 570, "symmetry": "A", "area_percent_of_strongest": 9, "kinetic_energy_and_motion": "O 99%; stretches Hf–O"}, {"frequency_cm-1": 579, "symmetry": "A", "area_percent_of_strongest": 17, "kinetic_energy_and_motion": "O 99%; stretches Hf–O"}, {"frequency_cm-1": 622, "symmetry": "A", "area_percent_of_strongest": 42, "kinetic_energy_and_motion": "O 99%; stretches Hf–O"}, {"frequency_cm-1": 637, "symmetry": "A", "area_percent_of_strongest": 51, "kinetic_energy_and_motion": "O 99%; stretches Hf–O"}, {"frequency_cm-1": 657, "symmetry": "A", "area_percent_of_strongest": 100, "kinetic_energy_and_motion": "O 100%"}, {"frequency_cm-1": 674, "symmetry": "A", "area_percent_of_strongest": 11, "kinetic_energy_and_motion": "O 100%; stretches Hf–O"}, {"frequency_cm-1": 677, "symmetry": "A", "area_percent_of_strongest": 19, "kinetic_energy_and_motion": "O 100%; stretches Hf–O"}, {"frequency_cm-1": 681, "symmetry": "A", "area_percent_of_strongest": 20, "kinetic_energy_and_motion": "O 99%; stretches Hf–O"}, {"frequency_cm-1": 691, "symmetry": "A", "area_percent_of_strongest": 12, "kinetic_energy_and_motion": "O 100%; stretches Hf–O"}, {"frequency_cm-1": 702, "symmetry": "A", "area_percent_of_strongest": 36, "kinetic_energy_and_motion": "O 100%; stretches Hf–O"}, {"frequency_cm-1": 729, "symmetry": "A", "area_percent_of_strongest": 11, "kinetic_energy_and_motion": "O 100%; stretches Hf–O"}], "optical_modes_by_where_symmetry_allows_them": {"Raman and infrared": "69A"}, "mean_electronic_permittivity": 5.03}, "ground_state": {"method": "r²SCAN", "program": "dft", "energy_above_hull_meV_per_atom": 44, "magnetic_order": "none"}, "notes_on_the_results": {"notes": ["In the vibration at 657 cm⁻¹, with the largest move of an atom taken as 0.1 Å, the first-order changes of length include −0.08 to +0.09 Å for Hf–O (2.00 to 2.35 Å long, and changing most at 2.04) and +0.05 to +0.10 Å for Ce–O (2.13 to 2.40 Å long, and changing most at 2.22).", "With a least direct gap of only 2.15 eV in r²SCAN, the Raman strengths are rough, and in our test a gap of 1.2 eV gave ZnO the wrong strongest line. They grow fast as a gap narrows, so any error in the gap shows in them, and a laser of 2.33 eV that is near the real gap, or above it, gives other strengths, by resonance.", "Polar modes are given at their transverse frequencies, with only the Raman area that is scattered within about 15 cm⁻¹ of those. Their longitudinal and oblique waves scatter at other frequencies, up to 768 cm⁻¹, and are left out of the lines, the total and the shares.", "A separate calculation of its harmonic spectrum, by frozen waves, found no imaginary mode at its own wavevectors.", "The remaining notes are on the crystal's structure and ground state.", "The ground state's band edges weren't searched for again with spin–orbit coupling, so its gap with that may be too wide."]}, "run_times": {"this_property": ["r²SCAN DFPT Γ-point phonons, permittivity and Born charges with their ground state (24 atoms, 60 k-points, 96-point k-mesh for the field's response in a reduced basis): 1.9 h on 16 vCPUs (AMD EPYC).", "r²SCAN DFPT Raman tensors and χ⁽²⁾ with their ground state (24 atoms, 4×4×4 k-mesh, 4×4×4 k-mesh for the field's response in a reduced basis): 53 min on 16 vCPUs (AMD EPYC).", "Together these used 45 vCPU-hours."]}}